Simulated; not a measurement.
{"formula": "SrY2S4", "space_group": "Pnma", "property": "infrared spectrum", "method": {"name": "r²SCAN, from the harmonic vibrations at Γ and the Born charges", "program": "dft", "known_error": "In our tests of r²SCAN on 200 measured infrared and Raman lines of 41 crystals, half of the frequencies were within 1.6% and nine in ten within 7%, soft ones worst, but no intensity was compared with a measurement."}, "notes": ["By symmetry, the optical modes are 14Ag + 7B1g + 14B2g + 7B3g, seen in Raman spectra alone; 13B1u + 6B2u + 13B3u, seen in infrared spectra alone; and 7Au, seen in neither.", "Only a few kinds of bond are examined in naming a mode's motion, so it may also stretch others.", "The lines are at their harmonic, transverse frequencies. Stability away from Γ wasn't calculated. Intensities are areas, averaged over directions and for a mole of the formula as it's written. A relative one has the largest as 100, and is null where symmetry forbids the line. Brackets give the direction of the field that is absorbed. Only the main shares of the kinetic energy are given.", "The remaining notes are on the crystal's structure and ground state.", "The gap in r²SCAN is typically 20 to 30% too narrow, by our tests."], "structure": {"cell": {"a": 12.039, "b": 3.992, "c": 14.347}, "sites": [["Sr", "4c", 0.2419, 0.25, 0.162], ["Y", "4c", 0.0666, 0.25, 0.3894], ["Y", "4c", 0.0817, 0.25, 0.8994], ["S", "4c", 0.0866, 0.25, 0.578], ["S", "4c", 0.2933, 0.25, 0.8257], ["S", "4c", 0.3707, 0.25, 0.5275], ["S", "4c", 0.4763, 0.25, 0.2842]], "relaxed_in": "r²SCAN", "starting_structure": "a calculated one from the Materials Project"}, "values": {"infrared_active_lines": 32, "strongest_line_cm-1": 200, "its_intensity_km_per_mol": 1240, "total_intensity_km_per_mol": 3602, "highest_polar_longitudinal_frequency_cm-1": 364, "lines": [{"frequency_cm-1": 49, "symmetry": "B3u (∥ a)", "relative_intensity": 2, "raman_active": false, "kinetic_energy": "Y 49%, S 39%"}, {"frequency_cm-1": 49, "symmetry": "Ag", "relative_intensity": null, "raman_active": true, "kinetic_energy": "Y 51%, S 31%, Sr 18%"}, {"frequency_cm-1": 59, "symmetry": "Au", "relative_intensity": null, "raman_active": false, "kinetic_energy": "Y 61%, S 30%"}, {"frequency_cm-1": 61, "symmetry": "B1u (∥ c)", "relative_intensity": 0, "raman_active": false, "kinetic_energy": "Y 42%, Sr 37%, S 22%"}, {"frequency_cm-1": 64, "symmetry": "Au", "relative_intensity": null, "raman_active": false, "kinetic_energy": "Y 71%, S 24%"}, {"frequency_cm-1": 67, "symmetry": "B1g", "relative_intensity": null, "raman_active": true, "kinetic_energy": "Y 41%, Sr 40%, S 19%"}, {"frequency_cm-1": 72, "symmetry": "B3u (∥ a)", "relative_intensity": 0, "raman_active": false, "kinetic_energy": "Sr 42%, Y 34%, S 24%"}, {"frequency_cm-1": 75, "symmetry": "B2u (∥ b)", "relative_intensity": 0, "raman_active": false, "kinetic_energy": "Y 77%, S 23%"}, {"frequency_cm-1": 75, "symmetry": "B2g", "relative_intensity": null, "raman_active": true, "kinetic_energy": "Sr 47%, Y 41%"}, {"frequency_cm-1": 80, "symmetry": "B3g", "relative_intensity": null, "raman_active": true, "kinetic_energy": "Sr 66%, Y 23%"}, {"frequency_cm-1": 82, "symmetry": "Ag", "relative_intensity": null, "raman_active": true, "kinetic_energy": "Sr 82%"}, {"frequency_cm-1": 85, "symmetry": "B3g", "relative_intensity": null, "raman_active": true, "kinetic_energy": "Y 75%, S 17%"}, {"frequency_cm-1": 87, "symmetry": "B1u (∥ c)", "relative_intensity": 0, "raman_active": false, "kinetic_energy": "Y 50%, Sr 28%, S 22%"}, {"frequency_cm-1": 87, "symmetry": "Au", "relative_intensity": null, "raman_active": false, "kinetic_energy": "Sr 82%"}, {"frequency_cm-1": 89, "symmetry": "B1g", "relative_intensity": null, "raman_active": true, "kinetic_energy": "Y 51%, Sr 34%, S 15%"}, {"frequency_cm-1": 90, "symmetry": "Ag", "relative_intensity": null, "raman_active": true, "kinetic_energy": "Sr 56%, Y 24%, S 19%"}, {"frequency_cm-1": 96, "symmetry": "B2u (∥ b)", "relative_intensity": 0, "raman_active": false, "kinetic_energy": "Sr 74%, Y 24%"}, {"frequency_cm-1": 96, "symmetry": "B3g", "relative_intensity": null, "raman_active": true, "kinetic_energy": "Y 63%, Sr 23%"}, {"frequency_cm-1": 96, "symmetry": "B2g", "relative_intensity": null, "raman_active": true, "kinetic_energy": "Y 47%, Sr 34%, S 19%"}, {"frequency_cm-1": 98, "symmetry": "B1g", "relative_intensity": null, "raman_active": true, "kinetic_energy": "Y 69%, Sr 23%"}, {"frequency_cm-1": 103, "symmetry": "B2g", "relative_intensity": null, "raman_active": true, "kinetic_energy": "S 51%, Sr 37%"}, {"frequency_cm-1": 107, "symmetry": "B3u (∥ a)", "relative_intensity": 11, "raman_active": false, "kinetic_energy": "Sr 56%, Y 23%, S 21%"}, {"frequency_cm-1": 116, "symmetry": "B1u (∥ c)", "relative_intensity": 3, "raman_active": false, "kinetic_energy": "Y 58%, S 36%"}, {"frequency_cm-1": 122, "symmetry": "Ag", "relative_intensity": null, "raman_active": true, "kinetic_energy": "S 54%, Y 45%"}, {"frequency_cm-1": 124, "symmetry": "B1u (∥ c)", "relative_intensity": 3, "raman_active": false, "kinetic_energy": "Sr 49%, S 35%, Y 16%"}, {"frequency_cm-1": 129, "symmetry": "B3u (∥ a)", "relative_intensity": 4, "raman_active": false, "kinetic_energy": "Y 45%, S 31%, Sr 24%"}, {"frequency_cm-1": 130, "symmetry": "B2g", "relative_intensity": null, "raman_active": true, "kinetic_energy": "Y 36%, S 33%, Sr 31%"}, {"frequency_cm-1": 138, "symmetry": "B2g", "relative_intensity": null, "raman_active": true, "kinetic_energy": "S 41%, Y 38%, Sr 21%"}, {"frequency_cm-1": 141, "symmetry": "B1u (∥ c)", "relative_intensity": 3, "raman_active": false, "kinetic_energy": "S 59%, Sr 30%"}, {"frequency_cm-1": 144, "symmetry": "B3u (∥ a)", "relative_intensity": 2, "raman_active": false, "kinetic_energy": "S 61%, Y 25%"}, {"frequency_cm-1": 146, "symmetry": "Ag", "relative_intensity": null, "raman_active": true, "kinetic_energy": "Y 78%, S 18%"}, {"frequency_cm-1": 151, "symmetry": "B1u (∥ c)", "relative_intensity": 0, "raman_active": false, "kinetic_energy": "S 38%, Y 37%, Sr 25%"}, {"frequency_cm-1": 156, "symmetry": "B2g", "relative_intensity": null, "raman_active": true, "kinetic_energy": "Y 50%, S 30%, Sr 20%"}, {"frequency_cm-1": 158, "symmetry": "B3u (∥ a)", "relative_intensity": 0, "raman_active": false, "kinetic_energy": "Y 43%, S 31%, Sr 26%"}, {"frequency_cm-1": 165, "symmetry": "Ag", "relative_intensity": null, "raman_active": true, "kinetic_energy": "S 58%, Y 21%, Sr 21%"}, {"frequency_cm-1": 171, "symmetry": "Ag", "relative_intensity": null, "raman_active": true, "kinetic_energy": "Y 50%, S 37%"}, {"frequency_cm-1": 177, "symmetry": "B2g", "relative_intensity": null, "raman_active": true, "kinetic_energy": "Y 78%, S 21%"}, {"frequency_cm-1": 196, "symmetry": "Au", "relative_intensity": null, "raman_active": false, "kinetic_energy": "S 80%, Y 20%", "motion": "stretches Y–S"}, {"frequency_cm-1": 198, "symmetry": "B2u (∥ b)", "relative_intensity": 0, "raman_active": false, "kinetic_energy": "S 88%", "motion": "stretches Y–S"}, {"frequency_cm-1": 200, "symmetry": "B2u (∥ b)", "relative_intensity": 100, "raman_active": false, "kinetic_energy": "S 68%, Y 28%", "motion": "stretches Y–S"}, {"frequency_cm-1": 200, "symmetry": "B3u (∥ a)", "relative_intensity": 0, "raman_active": false, "kinetic_energy": "S 75%, Y 25%"}, {"frequency_cm-1": 201, "symmetry": "Au", "relative_intensity": null, "raman_active": false, "kinetic_energy": "S 79%, Y 20%", "motion": "stretches Y–S"}, {"frequency_cm-1": 201, "symmetry": "B1u (∥ c)", "relative_intensity": 45, "raman_active": false, "kinetic_energy": "S 66%, Y 34%", "motion": "stretches Y–S"}, {"frequency_cm-1": 204, "symmetry": "B1g", "relative_intensity": null, "raman_active": true, "kinetic_energy": "S 79%, Y 20%", "motion": "stretches Y–S"}, {"frequency_cm-1": 206, "symmetry": "B3g", "relative_intensity": null, "raman_active": true, "kinetic_energy": "S 83%, Y 16%", "motion": "stretches Y–S"}, {"frequency_cm-1": 209, "symmetry": "B2u (∥ b)", "relative_intensity": 0, "raman_active": false, "kinetic_energy": "S 98%", "motion": "stretches Y–S"}, {"frequency_cm-1": 211, "symmetry": "Au", "relative_intensity": null, "raman_active": false, "kinetic_energy": "S 94%", "motion": "stretches Y–S"}, {"frequency_cm-1": 213, "symmetry": "B3g", "relative_intensity": null, "raman_active": true, "kinetic_energy": "S 98%", "motion": "stretches Y–S"}, {"frequency_cm-1": 214, "symmetry": "Ag", "relative_intensity": null, "raman_active": true, "kinetic_energy": "S 67%, Y 30%"}, {"frequency_cm-1": 214, "symmetry": "B1g", "relative_intensity": null, "raman_active": true, "kinetic_energy": "S 95%", "motion": "stretches Y–S"}, {"frequency_cm-1": 215, "symmetry": "B3u (∥ a)", "relative_intensity": 36, "raman_active": false, "kinetic_energy": "S 76%, Y 24%", "motion": "stretches Y–S"}, {"frequency_cm-1": 218, "symmetry": "B1g", "relative_intensity": null, "raman_active": true, "kinetic_energy": "S 97%", "motion": "stretches Y–S"}, {"frequency_cm-1": 218, "symmetry": "B3g", "relative_intensity": null, "raman_active": true, "kinetic_energy": "S 92%", "motion": "stretches Y–S"}, {"frequency_cm-1": 220, "symmetry": "B1u (∥ c)", "relative_intensity": 0, "raman_active": false, "kinetic_energy": "S 71%, Y 29%", "motion": "stretches Y–S"}, {"frequency_cm-1": 221, "symmetry": "B2g", "relative_intensity": null, "raman_active": true, "kinetic_energy": "S 86%", "motion": "stretches Y–S"}, {"frequency_cm-1": 225, "symmetry": "Ag", "relative_intensity": null, "raman_active": true, "kinetic_energy": "S 80%, Y 20%", "motion": "stretches Y–S"}, {"frequency_cm-1": 227, "symmetry": "B2g", "relative_intensity": null, "raman_active": true, "kinetic_energy": "S 93%", "motion": "stretches Y–S"}, {"frequency_cm-1": 233, "symmetry": "B2g", "relative_intensity": null, "raman_active": true, "kinetic_energy": "S 71%, Y 27%"}, {"frequency_cm-1": 233, "symmetry": "Ag", "relative_intensity": null, "raman_active": true, "kinetic_energy": "S 77%, Y 22%", "motion": "stretches Y–S"}, {"frequency_cm-1": 237, "symmetry": "B3u (∥ a)", "relative_intensity": 9, "raman_active": false, "kinetic_energy": "S 72%, Y 28%", "motion": "stretches Y–S"}, {"frequency_cm-1": 239, "symmetry": "Au", "relative_intensity": null, "raman_active": false, "kinetic_energy": "S 88%", "motion": "stretches Y–S"}, {"frequency_cm-1": 239, "symmetry": "B3g", "relative_intensity": null, "raman_active": true, "kinetic_energy": "S 85%", "motion": "stretches Y–S"}, {"frequency_cm-1": 240, "symmetry": "B2u (∥ b)", "relative_intensity": 5, "raman_active": false, "kinetic_energy": "S 88%", "motion": "stretches Y–S"}, {"frequency_cm-1": 241, "symmetry": "B1g", "relative_intensity": null, "raman_active": true, "kinetic_energy": "S 85%", "motion": "stretches Y–S"}, {"frequency_cm-1": 246, "symmetry": "B1u (∥ c)", "relative_intensity": 38, "raman_active": false, "kinetic_energy": "S 83%, Y 17%", "motion": "stretches Y–S"}, {"frequency_cm-1": 250, "symmetry": "B1u (∥ c)", "relative_intensity": 1, "raman_active": false, "kinetic_energy": "S 79%, Y 21%", "motion": "stretches Y–S"}, {"frequency_cm-1": 257, "symmetry": "Ag", "relative_intensity": null, "raman_active": true, "kinetic_energy": "S 85%, Y 15%", "motion": "stretches Y–S"}, {"frequency_cm-1": 260, "symmetry": "B3u (∥ a)", "relative_intensity": 17, "raman_active": false, "kinetic_energy": "S 92%", "motion": "stretches Y–S"}, {"frequency_cm-1": 261, "symmetry": "B2g", "relative_intensity": null, "raman_active": true, "kinetic_energy": "S 89%", "motion": "stretches Y–S"}, {"frequency_cm-1": 266, "symmetry": "Ag", "relative_intensity": null, "raman_active": true, "kinetic_energy": "S 82%, Y 17%", "motion": "stretches Y–S"}, {"frequency_cm-1": 285, "symmetry": "Ag", "relative_intensity": null, "raman_active": true, "kinetic_energy": "S 94%", "motion": "stretches Y–S"}, {"frequency_cm-1": 288, "symmetry": "B3u (∥ a)", "relative_intensity": 0, "raman_active": false, "kinetic_energy": "S 79%, Y 20%", "motion": "stretches Y–S"}, {"frequency_cm-1": 290, "symmetry": "B1u (∥ c)", "relative_intensity": 0, "raman_active": false, "kinetic_energy": "S 85%", "motion": "stretches Y–S"}, {"frequency_cm-1": 293, "symmetry": "B2g", "relative_intensity": null, "raman_active": true, "kinetic_energy": "S 83%, Y 16%", "motion": "stretches Y–S"}, {"frequency_cm-1": 300, "symmetry": "B1u (∥ c)", "relative_intensity": 0, "raman_active": false, "kinetic_energy": "S 86%", "motion": "stretches Y–S"}, {"frequency_cm-1": 308, "symmetry": "B2g", "relative_intensity": null, "raman_active": true, "kinetic_energy": "S 86%", "motion": "stretches Y–S"}, {"frequency_cm-1": 317, "symmetry": "B3u (∥ a)", "relative_intensity": 0, "raman_active": false, "kinetic_energy": "S 75%, Y 23%", "motion": "stretches Y–S"}, {"frequency_cm-1": 331, "symmetry": "B3u (∥ a)", "relative_intensity": 0, "raman_active": false, "kinetic_energy": "S 92%", "motion": "stretches Y–S"}, {"frequency_cm-1": 338, "symmetry": "B1u (∥ c)", "relative_intensity": 7, "raman_active": false, "kinetic_energy": "S 87%", "motion": "stretches Y–S"}, {"frequency_cm-1": 343, "symmetry": "Ag", "relative_intensity": null, "raman_active": true, "kinetic_energy": "S 90%", "motion": "stretches Y–S"}, {"frequency_cm-1": 353, "symmetry": "B2g", "relative_intensity": null, "raman_active": true, "kinetic_energy": "S 86%", "motion": "stretches Y–S"}]}, "ground_state": {"method": "r²SCAN", "program": "dft", "energy_above_hull_meV_per_atom": 0, "magnetic_order": "none"}, "notes_on_the_results": {"notes": ["The Born charges, as means over directions and each element's atoms, are 2.60 for Sr, 3.78 for Y and −2.54 for S. A line's dipole needn't follow from the mean Born charges, since their principal values run from −3.47 to −1.79 for S."]}, "run_times": {"this_property": ["r²SCAN DFPT Γ-point phonons, permittivity and Born charges with their ground state (28 atoms, 24 k-points, further k-points of its own for the field's response): 2.8 min on 16 vCPUs (AMD EPYC)."]}}